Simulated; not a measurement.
{"material": "amorphous SnTiO₄ on GaN", "family": "amorphous insulators on GaN and silicon carbide", "design": {"channel": "GaN", "host": "Ti", "guest": "Sn", "share": 0.5, "nitrogen": 0}, "what": "one periodic stack of amorphous SnTiO₄ and GaN(0001), with two interfaces", "formula": "Ga120Sn19Ti19H18N120O85", "method": "Quenched from the melt with the learned potential PET-MAD, and partly relaxed in r²SCAN with the channel's inner planes held. The barriers use this stack's line-up, HSE06 edges for the channel, and dielectric-dependent PBE0 edges for the vibrating glass. The channel is two mirrored halves, whose backs are capped with hydrogen and face each other across a gap.", "check_against_measurements": {"summary": "Barriers for holes were compared with 18 photoemission values from three groups, mostly of simple oxides on GaN. A change of insulator within one group's values was 0.63 eV off, against 1.03 eV for predicting no change, but among the metal oxides alone it was hardly better than predicting no change. Barriers for electrons failed the same check (1.6 eV off, no better than no change), and oxynitrides, the interface's own dipole and the other properties are unchecked.", "properties": {"barrier for holes": {"bar": "missed, with an error in a change of 0.63 eV, where 0.5 was allowed and predicting no change gives 1.03", "least_change_taken_as_resolved": "0.65 eV"}}, "failed": {"barrier for electrons": "an error in a change of 1.63 eV, against a bar of 0.50 and 1.60 for predicting no change"}}, "known_limit": "Against 12 measured cases on GaN and SiC, ten of this method's conduction edges were within about 0.8 eV, as often high as low. MgO's was about 3 eV too low, and that of an oxide of Al and Ti 1.5 eV too high. So a change in the barrier for electrons between insulators was no better than predicting none.", "caveats": ["By our own rule, a cell is partly crystallised if its cations' strongest Bragg peak is over half a perfect crystal's. Glassy ones have 0.15 to 0.4 of it, and some lie between.", "The hybrid's gaps of these glasses can miss those of real films by about 2 eV either way. Silica's is 9.9 eV against a measured 8.9 (Afanas'ev and Stesmans, 2000), and MgO's barriers on GaN are 2.3 eV for holes and 0.1 for electrons, against a measured 1.2 and 2.8 (Supardan and colleagues, 2019)."], "against_photoemission": "This very pair wasn't compared. In the check's TiO₂ on GaN, the insulator's conduction edge over the channel's valence edge is 0.53 eV above one group's measured value, and the barrier for holes is 0.34 eV above one group's measured value. This design may miss by another amount.", "quench_ps": 13.8, "partly_crystallised": false, "strongest_bragg_peak_of_the_cations": 0.17, "barriers_ev": {"electrons": 0.452, "holes": 0.876}, "r2scan_gap_at_one_k_point_ev": 2.047, "largest_force_left_ev_angstrom": 0.068, "structure_from_learned_potential": {"lattice_angstrom": [[9.567, 5.524, 0.0], [-9.567, 5.524, 0.0], [0.0, 0.0, 48.497]], "sites_fractional": [["Ga", 0.0032, 0.5026, 0.5798], ["Ga", 0.1661, 0.8343, 0.5798], ["Ga", 0.0007, 0.0006, 0.5797], ["Ga", 0.1739, 0.3369, 0.5804], ["Ga", 0.3357, 0.6672, 0.5789], ["Ga", 0.3369, 0.1689, 0.5783], ["Ga", 0.5028, 0.5031, 0.577], ["Ga", 0.6677, 0.8331, 0.5785], ["Ga", 0.4994, 0.9997, 0.5792], ["Ga", 0.6694, 0.3344, 0.5784], ["Ga", 0.8337, 0.6668, 0.5778], ["Ga", 0.8347, 0.1676, 0.5721], ["N", 0.1696, 0.6692, 0.5659], ["N", 0.3334, 0.0012, 0.5654], ["N", 0.1679, 0.168, 0.5664], ["N", 0.3343, 0.5015, 0.5645], ["N", 0.5018, 0.8343, 0.5657], ["N", 0.5028, 0.334, 0.5649], ["N", 0.6699, 0.6694, 0.5643], ["N", 0.8332, 0.9999, 0.5648], ["N", 0.667, 0.1661, 0.5649], ["N", 0.837, 0.5016, 0.5654], ["N", 0.0, 0.8343, 0.5656], ["N", 0.0044, 0.3342, 0.5661], ["Ga", 0.1675, 0.6676, 0.5257], ["Ga", 0.3328, 0.9998, 0.5254], ["Ga", 0.1668, 0.167, 0.5257], ["Ga", 0.3333, 0.5004, 0.5249], ["Ga", 0.5, 0.8332, 0.5254], ["Ga", 0.5001, 0.3332, 0.5249], ["Ga", 0.6672, 0.6669, 0.5247], ["Ga", 0.8333, 0.9982, 0.5244], ["Ga", 0.6649, 0.1663, 0.5244], ["Ga", 0.8342, 0.5005, 0.5252], ["Ga", 0.0004, 0.8335, 0.5254], ["Ga", 0.0028, 0.3355, 0.5249], ["N", 0.0, 0.5, 0.5118], ["N", 0.1667, 0.8333, 0.5118], ["N", 0.0, 0.0, 0.5118], ["N", 0.1667, 0.3333, 0.5118], ["N", 0.3333, 0.6667, 0.5118], ["N", 0.3333, 0.1667, 0.5118], ["N", 0.5, 0.5, 0.5118], ["N", 0.6667, 0.8333, 0.5118], ["N", 0.5, 0.0, 0.5118], ["N", 0.6667, 0.3333, 0.5118], ["N", 0.8333, 0.6667, 0.5118], ["N", 0.8333, 0.1667, 0.5118], ["Ga", 0.0, 0.5, 0.4714], ["Ga", 0.1667, 0.8333, 0.4714], ["Ga", 0.0, 0.0, 0.4714], ["Ga", 0.1667, 0.3333, 0.4714], ["Ga", 0.3333, 0.6667, 0.4714], ["Ga", 0.3333, 0.1667, 0.4714], ["Ga", 0.5, 0.5, 0.4714], ["Ga", 0.6667, 0.8333, 0.4714], ["Ga", 0.5, 0.0, 0.4714], ["Ga", 0.6667, 0.3333, 0.4714], ["Ga", 0.8333, 0.6667, 0.4714], ["Ga", 0.8333, 0.1667, 0.4714], ["N", 0.1667, 0.6667, 0.4582], ["N", 0.3333, 1.0, 0.4582], ["N", 0.1667, 0.1667, 0.4582], ["N", 0.3333, 0.5, 0.4582], ["N", 0.5, 0.8333, 0.4582], ["N", 0.5, 0.3333, 0.4582], ["N", 0.6667, 0.6667, 0.4582], ["N", 0.8333, 1.0, 0.4582], ["N", 0.6667, 0.1667, 0.4582], ["N", 0.8333, 0.5, 0.4582], ["N", 0.0, 0.8333, 0.4582], ["N", 1.0, 0.3333, 0.4582], ["Ga", 0.1667, 0.6667, 0.4179], ["Ga", 0.3333, 1.0, 0.4179], ["Ga", 0.1667, 0.1667, 0.4179], ["Ga", 0.3333, 0.5, 0.4179], ["Ga", 0.5, 0.8333, 0.4179], ["Ga", 0.5, 0.3333, 0.4179], ["Ga", 0.6667, 0.6667, 0.4179], ["Ga", 0.8333, 1.0, 0.4179], ["Ga", 0.6667, 0.1667, 0.4179], ["Ga", 0.8333, 0.5, 0.4179], ["Ga", 0.0, 0.8333, 0.4179], ["Ga", 1.0, 0.3333, 0.4179], ["N", 0.0, 0.5, 0.4047], ["N", 0.1667, 0.8333, 0.4047], ["N", 0.0, 0.0, 0.4047], ["N", 0.1667, 0.3333, 0.4047], ["N", 0.3333, 0.6667, 0.4047], ["N", 0.3333, 0.1667, 0.4047], ["N", 0.5, 0.5, 0.4047], ["N", 0.6667, 0.8333, 0.4047], ["N", 0.5, 0.0, 0.4047], ["N", 0.6667, 0.3333, 0.4047], ["N", 0.8333, 0.6667, 0.4047], ["N", 0.8333, 0.1667, 0.4047], ["Ga", 0.0, 0.5, 0.3643], ["Ga", 0.1667, 0.8333, 0.3643], ["Ga", 0.0, 0.0, 0.3643], ["Ga", 0.1667, 0.3333, 0.3643], ["Ga", 0.3333, 0.6667, 0.3643], ["Ga", 0.3333, 0.1667, 0.3643], ["Ga", 0.5, 0.5, 0.3643], ["Ga", 0.6667, 0.8333, 0.3643], ["Ga", 0.5, 0.0, 0.3643], ["Ga", 0.6667, 0.3333, 0.3643], ["Ga", 0.8333, 0.6667, 0.3643], ["Ga", 0.8333, 0.1667, 0.3643], ["N", 0.1667, 0.6667, 0.3511], ["N", 0.3333, 1.0, 0.3511], ["N", 0.1667, 0.1667, 0.3511], ["N", 0.3333, 0.5, 0.3511], ["N", 0.5, 0.8333, 0.3511], ["N", 0.5, 0.3333, 0.3511], ["N", 0.6667, 0.6667, 0.3511], ["N", 0.8333, 1.0, 0.3511], ["N", 0.6667, 0.1667, 0.3511], ["N", 0.8333, 0.5, 0.3511], ["N", 0.0, 0.8333, 0.3511], ["N", 1.0, 0.3333, 0.3511], ["H", 0.3333, 1.0, 0.3301], ["H", 0.1667, 0.1667, 0.3301], ["H", 0.3333, 0.5, 0.3301], ["H", 0.5, 0.8333, 0.3301], ["H", 0.6667, 0.6667, 0.3301], ["H", 0.6667, 0.1667, 0.3301], ["H", 0.8333, 0.5, 0.3301], ["H", 0.0, 0.8333, 0.3301], ["H", 1.0, 0.3333, 0.3301], ["Ga", 0.9982, 0.4991, 0.0011], ["Ga", 0.1653, 0.8356, 0.998], ["Ga", 0.9976, 0.9985, 0.9979], ["Ga", 0.1644, 0.3312, 0.9994], ["Ga", 0.3344, 0.6674, 0.999], ["Ga", 0.3307, 0.1669, 0.0002], ["Ga", 0.4982, 0.4984, 0.0002], ["Ga", 0.666, 0.8326, 0.0021], ["Ga", 0.5016, 0.0008, 0.001], ["Ga", 0.667, 0.3351, 0.0003], ["Ga", 0.832, 0.6647, 0.0009], ["Ga", 0.8351, 0.1665, 0.0014], ["N", 0.1666, 0.6687, 0.0121], ["N", 0.3349, 0.0018, 0.0128], ["N", 0.1642, 0.1639, 0.013], ["N", 0.3313, 0.4981, 0.0129], ["N", 0.4995, 0.8347, 0.014], ["N", 0.4982, 0.3328, 0.0135], ["N", 0.6638, 0.6647, 0.0135], ["N", 0.8338, 0.9983, 0.0139], ["N", 0.6686, 0.1694, 0.0134], ["N", 0.8314, 0.4991, 0.0143], ["N", 0.9967, 0.8325, 0.0127], ["N", 0.0009, 0.333, 0.0137], ["Ga", 0.1671, 0.6677, 0.0527], ["Ga", 0.3332, 0.0001, 0.0531], ["Ga", 0.166, 0.166, 0.0531], ["Ga", 0.3329, 0.4996, 0.0531], ["Ga", 0.4996, 0.8334, 0.0538], ["Ga", 0.4997, 0.3332, 0.0535], ["Ga", 0.6663, 0.666, 0.0537], ["Ga", 0.8343, 0.9998, 0.0537], ["Ga", 0.6671, 0.1673, 0.0536], ["Ga", 0.8329, 0.4998, 0.0539], ["Ga", 0.9999, 0.8339, 0.0529], ["Ga", 0.0007, 0.3333, 0.0537], ["N", 0.0, 0.5, 0.0668], ["N", 0.1667, 0.8333, 0.0668], ["N", 0.0, 0.0, 0.0668], ["N", 0.1667, 0.3333, 0.0668], ["N", 0.3333, 0.6667, 0.0668], ["N", 0.3333, 0.1667, 0.0668], ["N", 0.5, 0.5, 0.0668], ["N", 0.6667, 0.8333, 0.0668], ["N", 0.5, 0.0, 0.0668], ["N", 0.6667, 0.3333, 0.0668], ["N", 0.8333, 0.6667, 0.0668], ["N", 0.8333, 0.1667, 0.0668], ["Ga", 0.0, 0.5, 0.1071], ["Ga", 0.1667, 0.8333, 0.1071], ["Ga", 0.0, 0.0, 0.1071], ["Ga", 0.1667, 0.3333, 0.1071], ["Ga", 0.3333, 0.6667, 0.1071], ["Ga", 0.3333, 0.1667, 0.1071], ["Ga", 0.5, 0.5, 0.1071], ["Ga", 0.6667, 0.8333, 0.1071], ["Ga", 0.5, 0.0, 0.1071], ["Ga", 0.6667, 0.3333, 0.1071], ["Ga", 0.8333, 0.6667, 0.1071], ["Ga", 0.8333, 0.1667, 0.1071], ["N", 0.1667, 0.6667, 0.1203], ["N", 0.3333, 1.0, 0.1203], ["N", 0.1667, 0.1667, 0.1203], ["N", 0.3333, 0.5, 0.1203], ["N", 0.5, 0.8333, 0.1203], ["N", 0.5, 0.3333, 0.1203], ["N", 0.6667, 0.6667, 0.1203], ["N", 0.8333, 1.0, 0.1203], ["N", 0.6667, 0.1667, 0.1203], ["N", 0.8333, 0.5, 0.1203], ["N", 0.0, 0.8333, 0.1203], ["N", 1.0, 0.3333, 0.1203], ["Ga", 0.1667, 0.6667, 0.1607], ["Ga", 0.3333, 1.0, 0.1607], ["Ga", 0.1667, 0.1667, 0.1607], ["Ga", 0.3333, 0.5, 0.1607], ["Ga", 0.5, 0.8333, 0.1607], ["Ga", 0.5, 0.3333, 0.1607], ["Ga", 0.6667, 0.6667, 0.1607], ["Ga", 0.8333, 1.0, 0.1607], ["Ga", 0.6667, 0.1667, 0.1607], ["Ga", 0.8333, 0.5, 0.1607], ["Ga", 0.0, 0.8333, 0.1607], ["Ga", 1.0, 0.3333, 0.1607], ["N", 0.0, 0.5, 0.1739], ["N", 0.1667, 0.8333, 0.1739], ["N", 0.0, 0.0, 0.1739], ["N", 0.1667, 0.3333, 0.1739], ["N", 0.3333, 0.6667, 0.1739], ["N", 0.3333, 0.1667, 0.1739], ["N", 0.5, 0.5, 0.1739], ["N", 0.6667, 0.8333, 0.1739], ["N", 0.5, 0.0, 0.1739], ["N", 0.6667, 0.3333, 0.1739], ["N", 0.8333, 0.6667, 0.1739], ["N", 0.8333, 0.1667, 0.1739], ["Ga", 0.0, 0.5, 0.2142], ["Ga", 0.1667, 0.8333, 0.2142], ["Ga", 0.0, 0.0, 0.2142], ["Ga", 0.1667, 0.3333, 0.2142], ["Ga", 0.3333, 0.6667, 0.2142], ["Ga", 0.3333, 0.1667, 0.2142], ["Ga", 0.5, 0.5, 0.2142], ["Ga", 0.6667, 0.8333, 0.2142], ["Ga", 0.5, 0.0, 0.2142], ["Ga", 0.6667, 0.3333, 0.2142], ["Ga", 0.8333, 0.6667, 0.2142], ["Ga", 0.8333, 0.1667, 0.2142], ["N", 0.1667, 0.6667, 0.2274], ["N", 0.3333, 1.0, 0.2274], ["N", 0.1667, 0.1667, 0.2274], ["N", 0.3333, 0.5, 0.2274], ["N", 0.5, 0.8333, 0.2274], ["N", 0.5, 0.3333, 0.2274], ["N", 0.6667, 0.6667, 0.2274], ["N", 0.8333, 1.0, 0.2274], ["N", 0.6667, 0.1667, 0.2274], ["N", 0.8333, 0.5, 0.2274], ["N", 0.0, 0.8333, 0.2274], ["N", 1.0, 0.3333, 0.2274], ["H", 0.3333, 1.0, 0.2484], ["H", 0.1667, 0.1667, 0.2484], ["H", 0.3333, 0.5, 0.2484], ["H", 0.5, 0.8333, 0.2484], ["H", 0.6667, 0.6667, 0.2484], ["H", 0.6667, 0.1667, 0.2484], ["H", 0.8333, 0.5, 0.2484], ["H", 0.0, 0.8333, 0.2484], ["H", 1.0, 0.3333, 0.2484], ["Ti", 0.3348, 0.5594, 0.7289], ["O", 0.6817, 0.7168, 0.6627], ["O", 0.0753, 0.7844, 0.7077], ["O", 0.5134, 0.5113, 0.6142], ["Ti", 0.5903, 0.5604, 0.6858], ["O", 0.5527, 0.8565, 0.9174], ["O", 0.0111, 0.5387, 0.8644], ["O", 0.4992, 0.4961, 0.9608], ["O", 0.6304, 0.1577, 0.9117], ["O", 0.155, 0.3114, 0.9616], ["O", 0.3518, 0.5007, 0.9159], ["Sn", 0.3366, 0.0024, 0.6345], ["O", 0.8217, 0.0995, 0.863], ["O", 0.2749, 0.8039, 0.8748], ["Ti", 0.6781, 0.985, 0.8847], ["O", 0.1611, 0.8751, 0.9624], ["Sn", 0.9918, 0.1847, 0.8398], ["O", 0.3462, 0.6582, 0.6173], ["Sn", 0.0109, 0.9302, 0.7076], ["O", 0.1186, 0.9073, 0.7821], ["O", 0.3763, 0.8507, 0.8217], ["O", 0.4662, 0.185, 0.8637], ["O", 0.3126, 0.1104, 0.808], ["Sn", 0.6409, 0.6497, 0.8757], ["O", 0.0291, 0.7527, 0.8224], ["Sn", 0.4891, 0.156, 0.9405], ["O", 0.4947, 0.0046, 0.6164], ["O", 0.1967, 0.6723, 0.6653], ["O", 0.7872, 0.463, 0.9142], ["O", 0.1172, 0.6001, 0.919], ["Ti", 0.9527, 0.4534, 0.9293], ["O", 0.1944, 0.3916, 0.7198], ["Sn", 0.7648, 0.652, 0.7432], ["O", 0.6121, 0.1718, 0.8097], ["O", 0.1446, 0.1654, 0.919], ["Ti", 0.1681, 0.6207, 0.8836], ["O", 0.3952, 0.0263, 0.7545], ["O", 0.4907, 0.5748, 0.714], ["O", 0.8401, 0.8412, 0.7301], ["Ti", 0.0494, 0.708, 0.7842], ["O", 0.6886, 0.3264, 0.6153], ["O", 0.1594, 0.0814, 0.7301], ["O", 0.3235, 0.0315, 0.9145], ["Sn", 0.8824, 0.5726, 0.8418], ["O", 0.3076, 0.942, 0.6729], ["O", 0.5757, 0.42, 0.6602], ["Ti", 0.6775, 0.5047, 0.9406], ["O", 0.8926, 0.4986, 0.804], ["O", 0.3744, 0.2992, 0.7607], ["O", 0.3505, 0.1792, 0.6174], ["Sn", 0.375, 0.358, 0.6387], ["O", 0.4363, 0.6612, 0.8238], ["Sn", 0.3161, 0.3327, 0.9363], ["O", 0.3528, 0.6753, 0.9624], ["O", 0.0171, 0.8558, 0.9129], ["Ti", 0.9899, 0.1623, 0.9366], ["O", 0.2069, 0.3642, 0.618], ["Ti", 0.4246, 0.7931, 0.8514], ["Ti", 0.4948, 0.2246, 0.8236], ["Sn", 0.2676, 0.0902, 0.7632], ["O", 0.4835, 0.4783, 0.8614], ["O", 0.7171, 0.3845, 0.8518], ["O", 0.4052, 0.5364, 0.6605], ["O", 0.5225, 0.9799, 0.8689], ["Ti", 0.124, 0.9695, 0.9353], ["O", 0.8106, 0.0318, 0.9168], ["Ti", 0.1318, 0.9596, 0.8226], ["O", 0.9069, 0.5678, 0.6664], ["O", 0.831, 0.1342, 0.9638], ["O", 0.7453, 0.2202, 0.7568], ["O", 0.7154, 0.5535, 0.7075], ["Sn", 0.3879, 0.7348, 0.7893], ["O", 0.4955, 0.8187, 0.6638], ["Sn", 0.1265, 0.2578, 0.689], ["O", 0.3136, 0.3974, 0.8105], ["Ti", 0.4489, 0.4449, 0.7827], ["O", 0.0226, 0.0337, 0.8262], ["O", 0.544, 0.3824, 0.8078], ["O", 0.828, 0.6642, 0.6167], ["O", 0.3705, 0.5696, 0.7667], ["O", 0.6436, 0.6369, 0.9168], ["Sn", 0.6368, 0.3105, 0.8878], ["O", 0.9255, 0.6412, 0.7572], ["Sn", 0.8491, 0.8383, 0.638], ["O", 0.6707, 0.8202, 0.6166], ["O", 0.814, 0.6885, 0.8589], ["Sn", 0.8, 0.2946, 0.7945], ["O", 0.7948, 0.6248, 0.9637], ["O", 0.9897, 0.854, 0.6656], ["O", 0.6541, 0.8324, 0.9636], ["Sn", 0.7597, 0.4843, 0.6395], ["O", 0.6385, 0.3337, 0.9622], ["Ti", 0.6748, 0.9868, 0.9448], ["O", 0.1656, 0.8539, 0.6173], ["O", 0.5064, 0.3293, 0.9172], ["Sn", 0.1653, 0.5115, 0.6405], ["Sn", 0.5737, 0.0399, 0.7496], ["O", 0.623, 0.5842, 0.771], ["O", 0.9544, 0.4652, 0.9649], ["Ti", 0.4006, 0.8521, 0.6908], ["Ti", 0.0695, 0.7308, 0.6731], ["O", 0.3112, 0.6057, 0.8675], ["O", 0.0615, 0.3595, 0.6663], ["O", 0.9726, 0.0031, 0.6164], ["O", 0.2064, 0.9835, 0.8573], ["O", 0.6171, 0.8125, 0.8665], ["O", 0.0127, 0.5003, 0.6168], ["O", 0.9984, 0.015, 0.9599], ["O", 0.9758, 0.3086, 0.9203], ["O", 0.2752, 0.2391, 0.6702], ["O", 0.3388, 0.1832, 0.9609], ["O", 0.3291, 0.7121, 0.7164], ["Ti", 0.3458, 0.9999, 0.8782], ["Ti", 0.5082, 0.7021, 0.6405], ["O", 0.5554, 0.8817, 0.7709], ["O", 0.1927, 0.6815, 0.7785], ["O", 0.1593, 0.3313, 0.8569], ["O", 0.5427, 0.9872, 0.7102], ["Ti", 0.3326, 0.4713, 0.8437], ["Sn", 0.4876, 0.6671, 0.9377], ["O", 0.5325, 0.0249, 0.9624], ["O", 0.9379, 0.2488, 0.8074], ["O", 0.9703, 0.0682, 0.6899]]}, "structure_after_r2scan": {"lattice_angstrom": [[9.567, 5.524, 0.0], [-9.567, 5.524, 0.0], [0.0, 0.0, 48.497]], "sites_fractional": [["Ga", 0.0037, 0.5024, 0.5797], ["Ga", 0.1662, 0.8339, 0.5796], ["Ga", 0.0006, 0.0002, 0.5798], ["Ga", 0.1741, 0.3367, 0.5802], ["Ga", 0.3359, 0.6668, 0.5788], ["Ga", 0.3371, 0.1685, 0.5783], ["Ga", 0.5032, 0.503, 0.5771], ["Ga", 0.6677, 0.8328, 0.5786], ["Ga", 0.4996, 0.9995, 0.5793], ["Ga", 0.6699, 0.3342, 0.5783], ["Ga", 0.834, 0.6663, 0.5778], ["Ga", 0.835, 0.1677, 0.5726], ["N", 0.1701, 0.6692, 0.5659], ["N", 0.3337, 0.001, 0.5653], ["N", 0.1681, 0.1675, 0.5665], ["N", 0.335, 0.5014, 0.5645], ["N", 0.5021, 0.8342, 0.5658], ["N", 0.5031, 0.3339, 0.565], ["N", 0.6702, 0.6693, 0.5644], ["N", 0.8333, 0.9999, 0.565], ["N", 0.6671, 0.1659, 0.565], ["N", 0.8375, 0.5015, 0.5653], ["N", 0.0002, 0.8341, 0.5656], ["N", 0.0048, 0.3341, 0.5661], ["Ga", 0.1676, 0.6677, 0.5256], ["Ga", 0.3329, 0.9999, 0.5253], ["Ga", 0.1669, 0.167, 0.5258], ["Ga", 0.3334, 0.5004, 0.5249], ["Ga", 0.5, 0.8332, 0.5255], ["Ga", 0.5001, 0.3333, 0.525], ["Ga", 0.6672, 0.667, 0.5247], ["Ga", 0.8332, 0.9983, 0.5245], ["Ga", 0.665, 0.1663, 0.5245], ["Ga", 0.8342, 0.5006, 0.5252], ["Ga", 0.0004, 0.8334, 0.5254], ["Ga", 0.0027, 0.3353, 0.5249], ["N", 0.0, 0.5, 0.5118], ["N", 0.1667, 0.8333, 0.5118], ["N", 0.0, 0.0, 0.5118], ["N", 0.1667, 0.3333, 0.5118], ["N", 0.3333, 0.6667, 0.5118], ["N", 0.3333, 0.1667, 0.5118], ["N", 0.5, 0.5, 0.5118], ["N", 0.6667, 0.8333, 0.5118], ["N", 0.5, 0.0, 0.5118], ["N", 0.6667, 0.3333, 0.5118], ["N", 0.8333, 0.6667, 0.5118], ["N", 0.8333, 0.1667, 0.5118], ["Ga", 0.0, 0.5, 0.4714], ["Ga", 0.1667, 0.8333, 0.4714], ["Ga", 0.0, 0.0, 0.4714], ["Ga", 0.1667, 0.3333, 0.4714], ["Ga", 0.3333, 0.6667, 0.4714], ["Ga", 0.3333, 0.1667, 0.4714], ["Ga", 0.5, 0.5, 0.4714], ["Ga", 0.6667, 0.8333, 0.4714], ["Ga", 0.5, 0.0, 0.4714], ["Ga", 0.6667, 0.3333, 0.4714], ["Ga", 0.8333, 0.6667, 0.4714], ["Ga", 0.8333, 0.1667, 0.4714], ["N", 0.1667, 0.6667, 0.4582], ["N", 0.3333, 1.0, 0.4582], ["N", 0.1667, 0.1667, 0.4582], ["N", 0.3333, 0.5, 0.4582], ["N", 0.5, 0.8333, 0.4582], ["N", 0.5, 0.3333, 0.4582], ["N", 0.6667, 0.6667, 0.4582], ["N", 0.8333, 1.0, 0.4582], ["N", 0.6667, 0.1667, 0.4582], ["N", 0.8333, 0.5, 0.4582], ["N", 0.0, 0.8333, 0.4582], ["N", 1.0, 0.3333, 0.4582], ["Ga", 0.1667, 0.6667, 0.4179], ["Ga", 0.3333, 1.0, 0.4179], ["Ga", 0.1667, 0.1667, 0.4179], ["Ga", 0.3333, 0.5, 0.4179], ["Ga", 0.5, 0.8333, 0.4179], ["Ga", 0.5, 0.3333, 0.4179], ["Ga", 0.6667, 0.6667, 0.4179], ["Ga", 0.8333, 1.0, 0.4179], ["Ga", 0.6667, 0.1667, 0.4179], ["Ga", 0.8333, 0.5, 0.4179], ["Ga", 0.0, 0.8333, 0.4179], ["Ga", 1.0, 0.3333, 0.4179], ["N", 0.0, 0.5, 0.4047], ["N", 0.1667, 0.8333, 0.4047], ["N", 0.0, 0.0, 0.4047], ["N", 0.1667, 0.3333, 0.4047], ["N", 0.3333, 0.6667, 0.4047], ["N", 0.3333, 0.1667, 0.4047], ["N", 0.5, 0.5, 0.4047], ["N", 0.6667, 0.8333, 0.4047], ["N", 0.5, 0.0, 0.4047], ["N", 0.6667, 0.3333, 0.4047], ["N", 0.8333, 0.6667, 0.4047], ["N", 0.8333, 0.1667, 0.4047], ["Ga", 0.0, 0.5, 0.3643], ["Ga", 0.1667, 0.8333, 0.3643], ["Ga", 0.0, 0.0, 0.3643], ["Ga", 0.1667, 0.3333, 0.3643], ["Ga", 0.3333, 0.6667, 0.3643], ["Ga", 0.3333, 0.1667, 0.3643], ["Ga", 0.5, 0.5, 0.3643], ["Ga", 0.6667, 0.8333, 0.3643], ["Ga", 0.5, 0.0, 0.3643], ["Ga", 0.6667, 0.3333, 0.3643], ["Ga", 0.8333, 0.6667, 0.3643], ["Ga", 0.8333, 0.1667, 0.3643], ["N", 0.1667, 0.6667, 0.3511], ["N", 0.3333, 1.0, 0.3511], ["N", 0.1667, 0.1667, 0.3511], ["N", 0.3333, 0.5, 0.3511], ["N", 0.5, 0.8333, 0.3511], ["N", 0.5, 0.3333, 0.3511], ["N", 0.6667, 0.6667, 0.3511], ["N", 0.8333, 1.0, 0.3511], ["N", 0.6667, 0.1667, 0.3511], ["N", 0.8333, 0.5, 0.3511], ["N", 0.0, 0.8333, 0.3511], ["N", 1.0, 0.3333, 0.3511], ["H", 0.3333, 1.0, 0.3301], ["H", 0.1667, 0.1667, 0.3301], ["H", 0.3333, 0.5, 0.3301], ["H", 0.5, 0.8333, 0.3301], ["H", 0.6667, 0.6667, 0.3301], ["H", 0.6667, 0.1667, 0.3301], ["H", 0.8333, 0.5, 0.3301], ["H", 0.0, 0.8333, 0.3301], ["H", 1.0, 0.3333, 0.3301], ["Ga", 0.9969, 0.4982, 0.001], ["Ga", 0.1641, 0.8352, 0.9979], ["Ga", 0.9969, 0.9984, 0.9979], ["Ga", 0.1636, 0.331, 0.9994], ["Ga", 0.3332, 0.6667, 0.999], ["Ga", 0.3296, 0.1665, 0.0004], ["Ga", 0.4971, 0.4978, 0.0003], ["Ga", 0.6652, 0.8324, 0.0019], ["Ga", 0.5001, 1.0, 0.0013], ["Ga", 0.6657, 0.3343, 0.0004], ["Ga", 0.8307, 0.664, 0.0008], ["Ga", 0.8336, 0.1656, 0.0011], ["N", 0.1655, 0.668, 0.0119], ["N", 0.3336, 0.0012, 0.0128], ["N", 0.1631, 0.1636, 0.013], ["N", 0.3307, 0.4976, 0.0128], ["N", 0.4987, 0.834, 0.0139], ["N", 0.4974, 0.3325, 0.0135], ["N", 0.6631, 0.6645, 0.0133], ["N", 0.8329, 0.998, 0.0137], ["N", 0.6677, 0.1686, 0.0133], ["N", 0.8304, 0.4986, 0.0142], ["N", 0.9957, 0.8323, 0.0125], ["N", 0.9996, 0.3321, 0.0135], ["Ga", 0.1669, 0.6676, 0.0527], ["Ga", 0.3331, 0.0001, 0.0532], ["Ga", 0.1658, 0.1661, 0.0531], ["Ga", 0.3327, 0.4995, 0.0531], ["Ga", 0.4995, 0.8333, 0.0538], ["Ga", 0.4995, 0.3333, 0.0536], ["Ga", 0.6662, 0.6661, 0.0536], ["Ga", 0.8342, 0.9997, 0.0536], ["Ga", 0.6671, 0.1673, 0.0536], ["Ga", 0.8328, 0.4998, 0.0539], ["Ga", 0.9997, 0.8338, 0.0529], ["Ga", 0.0005, 0.3332, 0.0536], ["N", 0.0, 0.5, 0.0668], ["N", 0.1667, 0.8333, 0.0668], ["N", 0.0, 0.0, 0.0668], ["N", 0.1667, 0.3333, 0.0668], ["N", 0.3333, 0.6667, 0.0668], ["N", 0.3333, 0.1667, 0.0668], ["N", 0.5, 0.5, 0.0668], ["N", 0.6667, 0.8333, 0.0668], ["N", 0.5, 0.0, 0.0668], ["N", 0.6667, 0.3333, 0.0668], ["N", 0.8333, 0.6667, 0.0668], ["N", 0.8333, 0.1667, 0.0668], ["Ga", 0.0, 0.5, 0.1071], ["Ga", 0.1667, 0.8333, 0.1071], ["Ga", 0.0, 0.0, 0.1071], ["Ga", 0.1667, 0.3333, 0.1071], ["Ga", 0.3333, 0.6667, 0.1071], ["Ga", 0.3333, 0.1667, 0.1071], ["Ga", 0.5, 0.5, 0.1071], ["Ga", 0.6667, 0.8333, 0.1071], ["Ga", 0.5, 0.0, 0.1071], ["Ga", 0.6667, 0.3333, 0.1071], ["Ga", 0.8333, 0.6667, 0.1071], ["Ga", 0.8333, 0.1667, 0.1071], ["N", 0.1667, 0.6667, 0.1203], ["N", 0.3333, 1.0, 0.1203], ["N", 0.1667, 0.1667, 0.1203], ["N", 0.3333, 0.5, 0.1203], ["N", 0.5, 0.8333, 0.1203], ["N", 0.5, 0.3333, 0.1203], ["N", 0.6667, 0.6667, 0.1203], ["N", 0.8333, 1.0, 0.1203], ["N", 0.6667, 0.1667, 0.1203], ["N", 0.8333, 0.5, 0.1203], ["N", 0.0, 0.8333, 0.1203], ["N", 1.0, 0.3333, 0.1203], ["Ga", 0.1667, 0.6667, 0.1607], ["Ga", 0.3333, 1.0, 0.1607], ["Ga", 0.1667, 0.1667, 0.1607], ["Ga", 0.3333, 0.5, 0.1607], ["Ga", 0.5, 0.8333, 0.1607], ["Ga", 0.5, 0.3333, 0.1607], ["Ga", 0.6667, 0.6667, 0.1607], ["Ga", 0.8333, 1.0, 0.1607], ["Ga", 0.6667, 0.1667, 0.1607], ["Ga", 0.8333, 0.5, 0.1607], ["Ga", 0.0, 0.8333, 0.1607], ["Ga", 1.0, 0.3333, 0.1607], ["N", 0.0, 0.5, 0.1739], ["N", 0.1667, 0.8333, 0.1739], ["N", 0.0, 0.0, 0.1739], ["N", 0.1667, 0.3333, 0.1739], ["N", 0.3333, 0.6667, 0.1739], ["N", 0.3333, 0.1667, 0.1739], ["N", 0.5, 0.5, 0.1739], ["N", 0.6667, 0.8333, 0.1739], ["N", 0.5, 0.0, 0.1739], ["N", 0.6667, 0.3333, 0.1739], ["N", 0.8333, 0.6667, 0.1739], ["N", 0.8333, 0.1667, 0.1739], ["Ga", 0.0, 0.5, 0.2142], ["Ga", 0.1667, 0.8333, 0.2142], ["Ga", 0.0, 0.0, 0.2142], ["Ga", 0.1667, 0.3333, 0.2142], ["Ga", 0.3333, 0.6667, 0.2142], ["Ga", 0.3333, 0.1667, 0.2142], ["Ga", 0.5, 0.5, 0.2142], ["Ga", 0.6667, 0.8333, 0.2142], ["Ga", 0.5, 0.0, 0.2142], ["Ga", 0.6667, 0.3333, 0.2142], ["Ga", 0.8333, 0.6667, 0.2142], ["Ga", 0.8333, 0.1667, 0.2142], ["N", 0.1667, 0.6667, 0.2274], ["N", 0.3333, 1.0, 0.2274], ["N", 0.1667, 0.1667, 0.2274], ["N", 0.3333, 0.5, 0.2274], ["N", 0.5, 0.8333, 0.2274], ["N", 0.5, 0.3333, 0.2274], ["N", 0.6667, 0.6667, 0.2274], ["N", 0.8333, 1.0, 0.2274], ["N", 0.6667, 0.1667, 0.2274], ["N", 0.8333, 0.5, 0.2274], ["N", 0.0, 0.8333, 0.2274], ["N", 1.0, 0.3333, 0.2274], ["H", 0.3333, 1.0, 0.2484], ["H", 0.1667, 0.1667, 0.2484], ["H", 0.3333, 0.5, 0.2484], ["H", 0.5, 0.8333, 0.2484], ["H", 0.6667, 0.6667, 0.2484], ["H", 0.6667, 0.1667, 0.2484], ["H", 0.8333, 0.5, 0.2484], ["H", 0.0, 0.8333, 0.2484], ["H", 1.0, 0.3333, 0.2484], ["Ti", 0.3328, 0.5524, 0.7288], ["O", 0.68, 0.7122, 0.6627], ["O", 0.0754, 0.7783, 0.7074], ["O", 0.5134, 0.5101, 0.6143], ["Ti", 0.5902, 0.5554, 0.6859], ["O", 0.5504, 0.8518, 0.917], ["O", 0.006, 0.53, 0.8643], ["O", 0.4973, 0.4941, 0.9607], ["O", 0.6222, 0.151, 0.9123], ["O", 0.1539, 0.3105, 0.9615], ["O", 0.3493, 0.499, 0.9157], ["Sn", 0.3353, 0.0004, 0.6345], ["O", 0.8157, 0.0829, 0.8618], ["O", 0.2721, 0.7936, 0.8747], ["Ti", 0.673, 0.9722, 0.8843], ["O", 0.1597, 0.8735, 0.9623], ["Sn", 0.9839, 0.1697, 0.8384], ["O", 0.3462, 0.6568, 0.6172], ["Sn", 0.0111, 0.925, 0.708], ["O", 0.1163, 0.8938, 0.7824], ["O", 0.3762, 0.8423, 0.8211], ["O", 0.4614, 0.1752, 0.8641], ["O", 0.3091, 0.0995, 0.8079], ["Sn", 0.6296, 0.6349, 0.8753], ["O", 0.0219, 0.7393, 0.8224], ["Sn", 0.4833, 0.1525, 0.941], ["O", 0.4932, 0.003, 0.6165], ["O", 0.1969, 0.6699, 0.6651], ["O", 0.7808, 0.4568, 0.9142], ["O", 0.1119, 0.5979, 0.9187], ["Ti", 0.9483, 0.4506, 0.9293], ["O", 0.1927, 0.3835, 0.7199], ["Sn", 0.7636, 0.6435, 0.7432], ["O", 0.6073, 0.1593, 0.8105], ["O", 0.1415, 0.1633, 0.9189], ["Ti", 0.1631, 0.6103, 0.8835], ["O", 0.3876, 0.0007, 0.7567], ["O", 0.4898, 0.5681, 0.7141], ["O", 0.8396, 0.8328, 0.7302], ["Ti", 0.0457, 0.6953, 0.7845], ["O", 0.691, 0.326, 0.6152], ["O", 0.1623, 0.0689, 0.7307], ["O", 0.3188, 0.0259, 0.9147], ["Sn", 0.8747, 0.56, 0.8417], ["O", 0.3017, 0.9366, 0.6726], ["O", 0.5737, 0.4153, 0.6601], ["Ti", 0.6741, 0.5016, 0.9408], ["O", 0.8854, 0.4848, 0.8041], ["O", 0.3813, 0.2858, 0.7605], ["O", 0.3505, 0.178, 0.6175], ["Sn", 0.3742, 0.3563, 0.6387], ["O", 0.4283, 0.6462, 0.8233], ["Sn", 0.3129, 0.3305, 0.9362], ["O", 0.3499, 0.6707, 0.9623], ["O", 0.0121, 0.8515, 0.9128], ["Ti", 0.9853, 0.158, 0.9363], ["O", 0.2069, 0.3627, 0.6178], ["Ti", 0.419, 0.782, 0.8512], ["Ti", 0.49, 0.2133, 0.824], ["Sn", 0.2679, 0.0765, 0.7638], ["O", 0.4732, 0.463, 0.861], ["O", 0.7124, 0.3728, 0.8523], ["O", 0.403, 0.5336, 0.6604], ["O", 0.5177, 0.9694, 0.869], ["Ti", 0.1197, 0.9655, 0.9352], ["O", 0.8067, 0.0304, 0.9164], ["Ti", 0.1278, 0.9463, 0.8225], ["O", 0.9053, 0.564, 0.6662], ["O", 0.8267, 0.1314, 0.9635], ["O", 0.7346, 0.2079, 0.7566], ["O", 0.715, 0.5462, 0.7074], ["Sn", 0.385, 0.7237, 0.7889], ["O", 0.4933, 0.8157, 0.6636], ["Sn", 0.1236, 0.2547, 0.6885], ["O", 0.3098, 0.3822, 0.8095], ["Ti", 0.4483, 0.4318, 0.7824], ["O", 0.0187, 0.0211, 0.8253], ["O", 0.5431, 0.373, 0.8084], ["O", 0.8273, 0.6621, 0.6167], ["O", 0.3676, 0.5584, 0.7663], ["O", 0.6401, 0.6318, 0.9164], ["Sn", 0.6295, 0.3035, 0.8883], ["O", 0.922, 0.6295, 0.7572], ["Sn", 0.8474, 0.8346, 0.638], ["O", 0.6696, 0.8179, 0.6167], ["O", 0.801, 0.6726, 0.858], ["Sn", 0.7922, 0.2821, 0.7941], ["O", 0.7924, 0.622, 0.9636], ["O", 0.9876, 0.8516, 0.6658], ["O", 0.6505, 0.8321, 0.9633], ["Sn", 0.7576, 0.4819, 0.6395], ["O", 0.6339, 0.3307, 0.9623], ["Ti", 0.6702, 0.987, 0.9444], ["O", 0.1657, 0.8521, 0.6171], ["O", 0.5003, 0.3249, 0.9174], ["Sn", 0.1648, 0.5095, 0.6402], ["Sn", 0.5685, 0.0246, 0.7489], ["O", 0.622, 0.5755, 0.7711], ["O", 0.9498, 0.461, 0.9649], ["Ti", 0.3932, 0.8433, 0.6903], ["Ti", 0.0681, 0.728, 0.6726], ["O", 0.3046, 0.5941, 0.8665], ["O", 0.0595, 0.3567, 0.6658], ["O", 0.9712, 0.9987, 0.6165], ["O", 0.2052, 0.9723, 0.8569], ["O", 0.6077, 0.7981, 0.866], ["O", 0.0135, 0.5001, 0.6167], ["O", 0.9959, 0.0141, 0.9598], ["O", 0.9722, 0.3061, 0.9204], ["O", 0.2732, 0.2369, 0.67], ["O", 0.3348, 0.1809, 0.9611], ["O", 0.3266, 0.7047, 0.7162], ["Ti", 0.3431, 0.9902, 0.8788], ["Ti", 0.5068, 0.6992, 0.6404], ["O", 0.5527, 0.8657, 0.7696], ["O", 0.1877, 0.6661, 0.7791], ["O", 0.1489, 0.3205, 0.8553], ["O", 0.5353, 0.9813, 0.7093], ["Ti", 0.3246, 0.4583, 0.8425], ["Sn", 0.4862, 0.6647, 0.9378], ["O", 0.5272, 0.0216, 0.9625], ["O", 0.9297, 0.2335, 0.806], ["O", 0.97, 0.0651, 0.6913]]}, "definitions": "The barrier for holes is the channel's valence edge less the insulator's, and that for electrons is the insulator's conduction edge less the channel's. By our own rule, the glass's valence edge passes over one filled level for every 20 anions, which in oxides usually puts it 0.2 to 0.7 eV under the highest, and with nitrogen can put it further. Its conduction edge passes over up to as many empty levels that are spread over fewer than ten atoms.", "run_times": ["r²SCAN and HSE06 on the channel's crystal (4 atoms): 11 s on 16 vCPUs (Intel Xeon).", "melt, quench and vibrations of the glass with PET-MAD, 6 runs (108 atoms): 1,410 to 3,450 s each on 4 vCPUs (AMD EPYC).", "r²SCAN relaxation of the glass in the DFT code, 6 runs (108 atoms): 297 to 1,171 s each on 16 vCPUs (Intel Xeon).", "levels of the glass in the DFT code, once with HSE06 and twice with dielectric-dependent PBE0, 6 runs (108 atoms): 498 to 1,029 s each on 16 vCPUs (Intel Xeon).", "melt and quench of the insulator on the channel with PET-MAD, 10 runs (291 atoms): 561 to 1,327 s each on 16 vCPUs (AMD EPYC, Intel Xeon).", "r²SCAN relaxation of the stack in the DFT code, 10 runs (381 atoms): 349 to 1,211 s each on 16 vCPUs (Intel Xeon)."]}